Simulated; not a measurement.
{"formula": "SrMg2FeH8", "space_group": "P-3m1", "property": "phonon spectrum", "method": {"name": "harmonic phonons by finite displacements in r²SCAN", "program": "The DFT code for the forces and phonopy 4.13 for the interpolation, with our own scripts for the force constants and sums", "known_error": "In our tests of r²SCAN on insulators without moments, the highest optical frequency at Γ, without any longitudinal shift, was typically 1.3% from the measured one (91 crystals) and the entropy at 298 K 1.2% (62), with nine in ten within about 6 and 4%, but one soft polar mode was 30% too low."}, "notes": ["The force constants are from frozen waves at 8 distinct wavevectors, on a superlattice that is at least 13 Å across.", "The LO–TO splitting is from Born charges and ε∞ found by perturbation theory with r²SCAN.", "The sums over the modes are given whether or not the crystal survives to each temperature, and leave out anharmonicity and thermal expansion.", "An instability between the calculated wavevectors could be missed, as could a weak one to a uniform strain.", "The Debye temperature is that of a Debye spectrum with the same mean frequency, and can lie far from the usual one, which rests on the sound waves.", "The dispersion's lines are in the reciprocal axes of the conventional cell, and run from Γ up to the wave that doubles the primitive cell. A point with * is interpolated, which is least sure for the lowest branches, and can make a real mode imaginary. At ζ = 0 the longitudinal modes have their shift for that direction.", "The remaining notes are on the crystal's structure and ground state.", "The gap in r²SCAN is typically 20 to 30% too narrow, by our tests."], "values": {"has_imaginary_modes": false, "highest_frequency_cm-1": 1916, "optical_frequencies_at_gamma_cm-1": [115, 115, 163, 242, 242, 253, 253, 261, 280, 299, 498, 498, 649, 649, 781, 827, 827, 890, 890, 932, 932, 984, 1027, 1027, 1051, 1101, 1164, 1749, 1749, 1843, 1857, 1857, 1892], "frequencies_at_zone_boundary_cm-1": {"A": [82, 82, 89, 89, 130, 145, 242, 242, 252, 252, 266, 281, 338, 482, 482, 657, 657, 781, 824, 824, 893, 893, 934, 934, 986, 1025, 1025, 1051, 1164, 1214, 1751, 1751, 1855, 1855, 1863, 1892], "M": [90, 112, 115, 157, 190, 195, 216, 231, 274, 276, 299, 331, 427, 568, 620, 694, 712, 787, 816, 868, 870, 893, 896, 913, 960, 996, 1007, 1036, 1118, 1123, 1744, 1747, 1840, 1853, 1861, 1916], "L": [90, 107, 119, 159, 190, 193, 214, 247, 274, 276, 294, 331, 427, 565, 612, 687, 731, 801, 809, 839, 866, 893, 898, 914, 960, 996, 1001, 1033, 1123, 1124, 1746, 1750, 1840, 1852, 1860, 1916]}, "dispersion_cm-1": {"(ζ, 0, 0)": {"ζ = 0": [0, 0, 0, 115, 123, 163, 242, 253, 253, 261, 280, 299, 319, 498, 498, 649, 781, 792, 827, 827, 890, 891, 932, 934, 984, 1027, 1027, 1051, 1101, 1164, 1749, 1784, 1843, 1857, 1857, 1892], "ζ = 1/4": [74, 78, 103, 141, 155, 171, 223, 245, 268, 270, 288, 333, 376, 517, 555, 669, 762, 790, 817, 842, 890, 899, 908, 923, 970, 1013, 1019, 1042, 1109, 1144, 1746, 1779, 1810, 1859, 1879, 1900], "ζ = 1/2": [90, 112, 115, 157, 190, 195, 216, 231, 274, 276, 299, 331, 427, 568, 620, 694, 712, 787, 816, 868, 870, 893, 896, 913, 960, 996, 1007, 1036, 1118, 1123, 1744, 1747, 1840, 1853, 1861, 1916]}, "(ζ, ζ, 0)": {"ζ = 0": [0, 0, 0, 115, 123, 163, 242, 253, 253, 261, 280, 299, 319, 498, 498, 649, 781, 792, 827, 827, 890, 891, 932, 934, 984, 1027, 1027, 1051, 1101, 1164, 1749, 1784, 1843, 1857, 1857, 1892], "ζ = 1/3*": [103, 103, 114, 158, 206, 212, 212, 250, 250, 290, 290, 324, 485, 580, 580, 665, 749, 749, 807, 888, 888, 900, 905, 905, 941, 1002, 1002, 1026, 1118, 1118, 1747, 1782, 1782, 1850, 1902, 1902], "ζ = 1/2": [90, 112, 115, 157, 190, 195, 216, 231, 274, 276, 299, 331, 427, 568, 620, 694, 712, 787, 816, 868, 870, 893, 896, 913, 960, 996, 1007, 1036, 1118, 1123, 1744, 1747, 1840, 1853, 1861, 1916]}, "(0, 0, ζ)": {"ζ = 0": [0, 0, 0, 115, 115, 201, 242, 242, 253, 253, 261, 280, 337, 498, 498, 649, 649, 781, 827, 827, 890, 890, 932, 932, 985, 1027, 1027, 1051, 1164, 1214, 1749, 1749, 1857, 1857, 1862, 1892], "ζ = 1/4*": [47, 47, 74, 108, 108, 183, 242, 242, 252, 252, 264, 280, 338, 490, 490, 653, 653, 781, 825, 825, 892, 892, 933, 933, 985, 1026, 1026, 1051, 1164, 1214, 1750, 1750, 1856, 1856, 1862, 1892], "ζ = 1/2": [82, 82, 89, 89, 130, 145, 242, 242, 252, 252, 266, 281, 338, 482, 482, 657, 657, 781, 824, 824, 893, 893, 934, 934, 986, 1025, 1025, 1051, 1164, 1214, 1751, 1751, 1855, 1855, 1863, 1892]}}, "density_of_states": {"bin_width_cm-1": 100, "percent_of_modes": [4, 11, 15, 4, 2, 4, 4, 6, 11, 9, 7, 6, 0, 0, 0, 0, 0, 6, 9, 2]}, "mean_frequency_cm-1": 796, "mean_frequency_by_element_cm-1": {"Sr": 112, "Mg": 252, "Fe": 281, "H": 1081}, "debye_temperature_of_the_mean_frequency_K": 1526, "widest_gap_cm-1": 530, "branch_groups": [{"branches": 15, "range_cm-1": [0, 620], "kinetic_energy_percent": {"Mg": 40, "H": 22, "Sr": 20, "Fe": 19}}, {"branches": 9, "range_cm-1": [649, 934], "kinetic_energy_percent": {"H": 99}}, {"branches": 1, "range_cm-1": [941, 986], "kinetic_energy_percent": {"H": 97}}, {"branches": 3, "range_cm-1": [996, 1051], "kinetic_energy_percent": {"H": 100}}, {"branches": 2, "range_cm-1": [1101, 1214], "kinetic_energy_percent": {"H": 98}}, {"branches": 6, "range_cm-1": [1744, 1916], "kinetic_energy_percent": {"H": 99}}], "zero_point_energy_meV_per_atom": 148.0, "vibrational_free_energy_meV_per_atom": {"50 K": 148, "100 K": 147, "200 K": 142, "298 K": 132, "600 K": 81, "1000 K": -31}, "vibrational_entropy_J_per_K_mol_atoms": {"50 K": 0.7, "100 K": 2.8, "200 K": 7.2, "298 K": 11.2, "600 K": 21.5, "1000 K": 31.7}, "isochoric_heat_capacity_J_per_K_mol_atoms": {"50 K": 1.7, "100 K": 4.5, "200 K": 8.4, "298 K": 11.6, "600 K": 18.0, "1000 K": 21.6}, "isochoric_specific_heat_at_298_K_J_per_g_K": 0.694, "mean_on_site_force_constant_N_per_m": {"Sr": 77, "Mg": 106, "Fe": 542, "H": 82}, "rms_displacement_along_one_axis_at_298_K_Å": {"Sr": 0.093, "Mg": 0.089, "Fe": 0.069, "H": 0.153}, "rms_displacement_along_one_axis_at_0_K_Å": {"Sr": 0.043, "Mg": 0.056, "Fe": 0.039, "H": 0.138}, "rms_displacement_by_axis_at_298_K_Å": {"Sr": {"c": 0.083, "perpendicular to c": 0.098}, "Mg": {"c": 0.091, "perpendicular to c": 0.087}, "Fe": {"c": 0.078, "perpendicular to c": 0.064}, "H": {"c": 0.148, "perpendicular to c": 0.155}}}, "structure": {"cell": {"a": 4.468, "c": 6.539}, "sites": [["Sr", "1a", 0, 0, 0], ["Mg", "2d", "1/3", "2/3", 0.3791], ["Fe", "1b", 0, 0, 0.5], ["H", "2d", "1/3", "2/3", 0.0882], ["H", "6i", 0.1611, 0.8389, 0.643]], "relaxed_in": "r²SCAN", "starting_structure": "a calculated one from the Materials Project"}, "ground_state": {"method": "r²SCAN", "program": "dft", "energy_above_hull_meV_per_atom": 0, "magnetic_order": "none"}, "notes_on_the_results": {"notes": ["The optical frequencies at Γ are without the shift of the longitudinal modes, which takes none above the highest.", "The zone's boundary is listed only where a wave doubles the cell. The softest mode there has 99% of its kinetic energy on Sr, and moves the atoms mostly perpendicular to c. Sr moves furthest."]}, "run_times": {"this_property": ["r²SCAN single point (12 atoms, 288 k-points): 11 s on 4 vCPUs (AMD EPYC).", "r²SCAN single point, 83 runs: from 6 s (12 atoms, 288 k-points) to 34 s (48 atoms, 72 k-points) on 16 vCPUs (AMD EPYC), summing to 28 min.", "r²SCAN DFPT permittivity and Born charges with their ground state (12 atoms, 144 k-points, further k-points of its own for the field's response): 10 s on 16 vCPUs (AMD EPYC).", "phonopy, phonon spectrum and thermal properties from given force constants (12 atoms): 11 s on 4 vCPUs (Intel Xeon).", "phonopy, phonon density of states from given force constants (12 atoms): 6 s on 4 vCPUs (Intel Xeon).", "phonopy, phonon dispersion from given force constants (12 atoms): 2 s on 4 vCPUs (Intel Xeon).", "Together these used 7.5 vCPU-hours."]}}